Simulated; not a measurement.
{"formula": "GaV4N2S", "space_group": "P-6m2", "property": "orbital make-up of the electronic states", "method": {"name": "r²SCAN, with Löwdin's projections of the states", "program": "our DFT code", "known_error": "In our tests on 61 crystals, our DFT code and VASP agreed within 0.05 eV on a centre and 1 point on a share nine times in ten, but another choice of orbitals often changes a share by 10 to 60% of itself, and typically moves a centre by 0.1 eV, or by 0.3 for an early metal's d and 0.7 for a metal's p."}, "notes": ["Our DFT code projects the states on free atoms' orbitals, made orthogonal by Löwdin's method, and our own script averages over energy, so counts and shares are approximate.", "A shell's centre is the mean energy of the middle 80% of its filled states, over all its element's atoms, and its marks are the means around their 10% and 90% points. Its count includes its share of the bonds, so a formally empty shell has one too.", "What a shell has below the lowest energy that is counted, as in the 2s bands of N, O and F, is left out, so its count can be short.", "Energies are from the Fermi level, and states are counted down to −12 eV, or −17 for Ga 4s. A shell may have gaps between its marks, so its centre is a mean and needn't be a level. Weight in a distant band can pull a mark far out, and the centre too.", "Densities of states are of both spins, and are converged to about 5%, except beside narrow peaks and in dips. Those at the Fermi level are averaged over about 0.1 eV, so beside a steep edge they take in its tail.", "The rest of the states lies in shells that aren't named, such as most elements' outer s, or in no orbital, as between the atoms. Most metals' empty p shells aren't projected on, so their neighbours' counts and shares take in part of that weight.", "The remaining notes are on the crystal's structure and ground state.", "r²SCAN can give a metal moments that are too large, or that the real one lacks, and can choose the wrong order."], "caution": "The crystal's structure or ground state is in some doubt; see the notes after the results.", "values": {"filled_shells": {"Ga 4s": {"electrons_per_atom": 1.2, "centre_eV": -6.37, "lower_mark_eV": -9.1, "upper_mark_eV": -3.3}, "Ga 4p": {"electrons_per_atom": 2.3, "centre_eV": -2.97, "lower_mark_eV": -7.4, "upper_mark_eV": -1.1}, "V 3d": {"electrons_per_atom": 3.7, "centre_eV": -2.52, "lower_mark_eV": -6.3, "upper_mark_eV": -0.3}, "N 2p": {"electrons_per_atom": 4.2, "centre_eV": -5.95, "lower_mark_eV": -7.3, "upper_mark_eV": -4.3}, "S 3p": {"electrons_per_atom": 4.6, "centre_eV": -5.23, "lower_mark_eV": -7.6, "upper_mark_eV": -2.5}}, "states_at_the_fermi_level_per_eV_per_atom": 0.67, "mean_states_per_eV_per_atom_in_ranges_from_the_fermi_level": {"−1.5 to 0 eV": 0.53, "−0.3 to 0 eV": 0.67, "0 to 0.3 eV": 0.45, "0 to 1.5 eV": 0.6}, "shares_at_the_fermi_level_percent": {"V 3d": 87, "N 2p": 5, "S 3p": 3, "Ga 4p": 3, "the rest": 2}, "states_at_the_fermi_level_per_eV_per_atom_of_its_element": {"Ga 4s": 0.01, "Ga 4p": 0.14, "V 3d": 1.17, "N 2p": 0.14, "S 3p": 0.17}}, "structure": {"cell": {"a": 3.084, "c": 11.55}, "sites": [["Ga", "1a", 0, 0, 0], ["V", "2g", 0, 0, 0.3516], ["V", "2h", "1/3", "2/3", 0.1796], ["N", "2i", "2/3", "1/3", 0.2641], ["S", "1d", "1/3", "2/3", 0.5]], "relaxed_in": "r²SCAN", "starting_structure": "a calculated one from the Open Quantum Materials Database"}, "ground_state": {"method": "r²SCAN", "program": "our DFT code", "energy_above_hull_meV_per_atom": 135, "magnetic_order": "antiferromagnetic", "kind_of_order_is_decided_in_this_method": false}, "notes_on_the_results": {"notes": ["Within 1.5 eV of the Fermi level the density of states, per eV and atom and averaged over about 0.1 eV, is highest (1.01) at +0.55 eV. It stays above half of that from +0.28 to +0.72 eV. Within 1.5 eV of the Fermi level it is lowest (0.34) at −1.40 eV.", "The remaining notes are on the crystal's structure and ground state.", "The magnetic order is undecided, since the lowest states are too close to rank with confidence."]}, "run_times": {"this_property": ["Our DFT code, r²SCAN single point with density of states (16 atoms, 507 k-points, 1,728-point k-mesh for the density of states, spin-polarised): 41 s on 16 vCPUs (AMD EPYC)."]}}